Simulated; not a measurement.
{"material": "amorphous Si₀.₇Zr₀.₃O₂ on monolayer WS₂", "family": "amorphous insulators on monolayer channels", "design": {"channel": "WS2", "host": "Si", "guest": "Zr", "share": 0.3, "nitrogen": 0}, "what": "band alignment of amorphous Si₀.₇Zr₀.₃O₂ and monolayer WS₂, as the mean of 16 stacks", "method": "A stack is periodic, with one perfect trigonal prismatic sheet of 12 formula units between the two faces of a film of the insulator. The film was melted and quenched alone by the learned potential PET-MAD, with every mass set to 25 u, and four hydrogens on each face, which extra anions balance (two H₂O in an oxide). Restraints kept it within 21 Å, the anions apart, and each hydrogen on an anion near its face. That potential, with D3's dispersion, laid the sheet on the film and set the stack's height. Then r²SCAN+rVV10 relaxed its atoms for up to about eight steps at Γ, and r²SCAN at one other k-point lined up the sheet and the film's middle by the potentials at their atoms. The insulator's edges are medians over 6 cells of the glass alone, which PET-MAD quenched and r²SCAN relaxed. They are from PBE0 with 1/ε∞ of exact exchange, in one snapshot of PET-MAD's zero-point and 300 K vibrations. The sheet is cut from the 2H crystal, as r²SCAN+rVV10 relaxes that. Its edges are the free sheet's in HSE06, each moved as spin–orbit coupling moves r²SCAN's. The code is our DFT code, but for the crystal, the spin–orbit shifts and the glass's ε∞, which are VASP's. The optical permittivity is from r²SCAN in VASP.", "check_against_measurements": {"summary": "This method failed its check, against 20 barriers for holes by photoemission on MoS₂ and WS₂ of one or more layers. A change of insulator was 1.31 eV off (root mean square), where 0.5 was allowed and predicting no change gives 1.28. The values were 1.0 eV off, and the worst, one each of TiO₂ and ZnO, 2.5 eV. Three changes of channel on silica were 0.95 eV off, against 0.57. Six conduction edges by internal photoemission were from 0.4 eV too low to 1.4 eV too high. These figures are from before hydrogen was tethered to the anions in the melt. The channel's gap, which the barrier for electrons subtracts, is unchecked, as are the density, the permittivity and the bonds.", "properties": {}}, "caveats": ["The barriers rest on the dipoles of the film's faces, which the potential and the assumed amount of hydrogen set, and the standard errors leave that out. The potential feels no long-range field, and nothing keeps a film unpolarised. So a stack's barriers are for the film's middle, between faces whose own can differ by 2 eV. An insulator that is grown on a sheet may meet it quite differently, and its screening of the sheet's gap isn't included.", "A stack has a gap if r²SCAN gives it over 0.3 eV at its one k-point. The others are averaged in, and the mean is unsound if they are the majority.", "By our own rule, a cell is partly crystallised if its cations' strongest Bragg peak is over half a perfect crystal's. Glassy ones have 0.15 to 0.4 of it, and some lie between.", "The hybrid's gaps of these glasses can miss those of real films by about 2 eV either way. Silica's is 9.9 eV against a measured 8.9 (Afanas'ev and Stesmans, 2000).", "The quick quench leaves defects in some films, such as molecules of water, or silicon with under four anions."], "against_photoemission": "This very pair wasn't compared. In the check's SiO₂ on monolayer WS₂, the barrier for holes is 0.97 eV above one group's measured value. In the check's SiO₂ on multilayer WS₂, the insulator's conduction edge over the channel's valence edge is 0.59 eV above one group's measured value, and the barrier for holes is 0.85 eV above one group's measured value. This design may miss by another amount.", "percent_of_stacks_with_a_gap": 100.0, "channel_gap_ev": 2.09, "values": {"electron_barrier_ev": 2.302, "hole_barrier_ev": 3.799, "insulator_gap_ev": 8.191, "density_g_cm3": 2.932, "optical_permittivity": 2.623}, "standard_errors_of_sampling": {"electron_barrier_ev": 0.154, "hole_barrier_ev": 0.124, "insulator_gap_ev": 0.126, "density_g_cm3": 0.053, "optical_permittivity": 0.034}, "standard_deviation_between_stacks_ev": 0.46, "with_the_glass_edges_from": {"r2scan": {"electron_barrier_ev": 1.028, "hole_barrier_ev": 1.937}, "hse06": {"electron_barrier_ev": 1.392, "hole_barrier_ev": 2.736}, "dielectric_dependent_pbe0_at_rest": {"electron_barrier_ev": 2.219, "hole_barrier_ev": 4.026}}, "partly_crystallised_but_counted_with_the_rest": {"stacks": "0 of 16", "cells_of_the_glass": "0 of 6"}, "estimate_for_four_sheets": {"how": "No such stack was calculated. Four free sheets' edges are placed by the potentials at their outermost sheet's atoms, in the monolayer's line-up. They are from a 6×6 k-mesh, which can widen the gap by about 0.1 eV.", "electron_barrier_ev": 2.337, "hole_barrier_ev": 4.18, "channel_gap_ev": 1.674}, "definitions": "The barrier for holes is the channel's valence edge less the insulator's, and that for electrons is the insulator's conduction edge less the channel's. By our own rule, the glass's valence edge passes over one filled level for every 20 anions, which in oxides usually puts it 0.2 to 0.7 eV under the highest, and with nitrogen can put it further. Its conduction edge passes over up to as many empty levels that are spread over fewer than ten atoms.", "run_times": ["r²SCAN and HSE06 on the channel in our DFT code, 2 runs (3 to 12 atoms): 22 to 28 s each on 16 vCPUs (AMD EPYC, Intel Xeon).", "melt, quench and vibrations of the glass with PET-MAD, 6 runs (111 atoms): 1,100 to 2,789 s each on 4 vCPUs (AMD EPYC, Intel Xeon).", "r²SCAN relaxation of the glass in our DFT code, 6 runs (111 atoms): 137 to 367 s each on 16 vCPUs (AMD EPYC, Intel Xeon).", "levels of the glass in our DFT code, once with HSE06 and twice with dielectric-dependent PBE0, 6 runs (111 atoms): 236 to 490 s each on 16 vCPUs (AMD EPYC, Intel Xeon).", "melt and quench of the film with PET-MAD, 16 runs (132 atoms): 725 to 1,643 s each on 4 vCPUs (AMD EPYC, Intel Xeon).", "relaxation of the sheet on the film with PET-MAD and D3, 16 runs (168 atoms): 282 to 902 s each on 4 vCPUs (AMD EPYC, Intel Xeon).", "r²SCAN+rVV10 relaxation of the stack in our DFT code, 16 runs (168 atoms): 51 to 141 s each on 16 vCPUs (AMD EPYC, Intel Xeon)."]}